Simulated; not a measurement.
{"formula": "Cu2ZnGeS4", "space_group": "I-4", "property": "relaxed structure and ground state", "method": {"name": "vdW-DF-cx", "program": "VASP 6.6.1", "in_general": "The crystal is relaxed with density functional theory in VASP, a plane-wave PAW code, using vdW-DF-cx, a nonlocal van der Waals functional, with spin. DFT starts from a learned potential's guess (PET-MAD or PET-OMat) where that lies near the starting structure, and from the starting structure too where the guess goes far. A few collinear magnetic orders are tried wherever a moment survives, and the relaxation keeps the starting symmetry unless such an order lowers it. All this is at 0 K, for perfectly ordered crystals, without zero-point energy, spin–orbit coupling or a Hubbard U. VASP gives the energies, forces and stresses, and our own optimiser moves the atoms and the cell, with the stress corrected for the finite cutoff."}, "values": {"volume_Å3_per_atom": 18.42, "density_g_per_cm3": 4.43, "formation_energy_eV_per_atom": -0.482, "band_gap_eV": 0.63, "least_direct_gap_eV": 0.63, "magnetic_order": "none"}, "structure": {"cell": {"a": 5.295, "c": 10.515}, "sites": [["Cu", "2a", 0, 0, 0], ["Cu", "2c", 0, 0.5, 0.25], ["Zn", "2b", 0, 0, 0.5], ["Ge", "2d", 0, 0.5, 0.75], ["S", "8g", 0.2438, 0.2475, 0.8735]], "relaxed_in": "vdW-DF-cx", "starting_structure": "a calculated one from the Materials Cloud three-dimensional crystals database, as copied in the data set Massive Atomic Diversity", "before_relaxation": {"space_group": "I-4", "cell": {"a": 5.267, "c": 10.484}, "sites": [["Cu", "2a", 0, 0, 0], ["Cu", "2c", 0, 0.5, 0.25], ["Zn", "2b", 0, 0, 0.5], ["Ge", "2d", 0, 0.5, 0.75], ["S", "8g", 0.2442, 0.2461, 0.8736]]}}, "notes_on_the_results": {"notes": ["Relaxed Cu₂ZnGeS₄: space group I-4, 8 atoms in the primitive cell, 18.42 Å³ per atom, 4.43 g/cm³", "Neighbours: Cu1 has 4 S at 2.27 Å [CuS₄ tetrahedron]. Cu2 has 4 S at 2.29 Å [CuS₄ tetrahedron]. Zn has 4 S at 2.32 Å [ZnS₄ tetrahedron]. Ge has 4 S at 2.27 Å [GeS₄ tetrahedron]. S has 1 Ge at 2.27 Å, 2 Cu at 2.27 and 2.29 Å and 1 Zn at 2.32 Å. The shortest Cu–Cu distance is 3.73 Å, Cu–Zn 3.73 Å, Cu–Ge 3.73 Å and Zn–Ge 3.73 Å.", "Formation energy: −0.482 eV per atom, from fcc Cu (space group Fm-3m), hcp Zn (space group P6_3/mmc), Ge (space group Fd-3m) and orthorhombic S₈ (space group Fddd).", "Magnetism: no moments survive from a start with parallel spins.", "Band gap (vdW-DF-cx): 0.63 eV, direct, at Γ."]}, "run_times": {"this_calculation": ["VASP, vdW-DF-cx single point, 2 runs (8 atoms): 30 s (32 k-points, spin-polarised, light settings) and 37 s (128 k-points) on 16 vCPUs (Intel Xeon).", "The learned potential PET-OMat, finite-difference Hessian to precondition DFT's relaxation (8 atoms): 8 s on 4 vCPUs (AMD EPYC).", "VASP, vdW-DF-cx relaxation (8 atoms, 75 k-points, 3 steps): 83 s on 16 vCPUs (AMD EPYC).", "VASP, vdW-DF-cx single point with band energies (8 atoms, 128 k-points, bands at 129 k-points): 91 s on 16 vCPUs (Intel Xeon).", "Together these used 65 vCPU-minutes."]}}